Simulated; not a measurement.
{"formula": "PuO2(SeO3)", "space_group": "P2_1/m", "property": "refractive index and optical absorption", "method": {"name": "r²SCAN+rVV10 by independent particles, moved to HSE06's gap, without excitons, local fields, phonons or spin–orbit coupling", "program": "dft", "known_error": "We have no test on magnets, and in our tests on 54 other crystals with direct gaps over 1.2 eV, it missed the refractive index measured below the gap by 3% on average."}, "notes": ["Spin–orbit coupling, which is left out, splits a partly filled f shell, and may change the gap and this spectrum markedly.", "The onsets share the error of HSE06's gap. We have no test on such magnets, and in our tests on four magnetic dioxides of actinides HSE06 missed the measured gap by 0.3 eV on average.", "Coordinates of k are in the reciprocal axes of the conventional cell.", "The remaining notes are on the crystal's structure and ground state.", "A partly filled 5f shell has several states in r²SCAN, and a calculation can end in one that is up to 0.1 eV per atom above the lowest, with another gap and another ranking of the magnetic orders.", "r²SCAN puts the filled 5f levels of plutonium too high and the empty ones too low, so the real gap may be much wider than r²SCAN's, as it was by 1.5 to 2 eV in our tests of three dioxides.", "r²SCAN+rVV10 can choose the wrong magnetic order, or give one to a crystal that really has none."], "caution": "Some of these results are doubtful; see the notes after them.", "values": {"refractive_index_at_long_wavelengths": 1.99, "electronic_permittivity": 3.98, "refractive_index_at_589_nm": 2.06, "refractive_index_at_589_nm_by_polarisation": {"at 38° from a": 2.02, "at 36° from c": 2.07, "along b": 2.08}, "birefringence_at_long_wavelengths": 0.055, "birefringence_at_589_nm": 0.056, "abbe_number": 19, "onset_of_direct_absorption_at_1_per_μm_eV": 3.1, "onset_above_band_gap_eV": 0.09, "onset_of_direct_absorption_at_10_per_μm_eV": 3.9, "direct_absorption_at_589_nm_per_μm": 0, "efficiency_of_an_ideal_solar_cell_0.5_μm_thick_by_direct_absorption_percent": 3.4}, "structure": {"cell": {"a": 4.245, "b": 9.157, "c": 5.276, "beta": 88.74}, "sites": [["Pu", "2a", 0, 0, 0], ["Se", "2e", 0.4277, 0.25, 0.6755], ["O", "2e", 1.0427, 0.25, 0.7809], ["O", "4f", -0.0193, 0.0943, 0.2862], ["O", "4f", 0.517, 0.1028, 0.8597]], "relaxed_in": "r²SCAN+rVV10", "starting_structure": "a guess, made by putting other elements into another crystal's structure, and relaxing or resizing it with learned potentials"}, "ground_state": {"method": "r²SCAN+rVV10", "program": "dft", "energy_above_hull_meV_per_atom": 0, "magnetic_order": "ferromagnetic", "kind_of_order_is_decided_in_this_method": false}, "notes_on_the_results": {"notes": ["Every transition is moved up by 1.59 eV, which makes the least direct gap 3.02 eV, as in HSE06. That is also its band gap, to within 0.02 eV.", "The transition across r²SCAN+rVV10's least direct gap, at the zone-boundary point k = (0, 0, 0.5), is forbidden or nearly so: its Kane energy 2|p|²/m is under 0.01 eV. No transition at that point up to 3.0 eV higher has a mean Kane energy of 1 eV.", "Some polarisation reaches 1 per μm at 3.07 eV, and at 3.67 eV all of them do, a spread of 0.60 eV. The first polarisation lies at 3° from a and the last at 19° from c, 76° apart.", "Up to 10 eV, the mean ε₂, smoothed by 0.1 eV, has peaks of 0.46 at 3.3 eV, 2.6 at 5.2 eV, 4.6 at 8.1 eV and 3.5 at 8.9 eV.", "Sunlight (AM1.5G) offers 1.8 mA/cm² above the band gap of 3.01 eV, of which a film 500 nm thick on a mirror, with no reflection at its front, absorbs 1.4. With only the radiative loss of a perfect absorber with that gap, a film's efficiency would be 3.4%. That is as uncertain as the absorption near the edge.", "The shift exceeds the gap that it corrects, so the strength of the absorption near the edge is uncertain. Where that absorption is strong, the index is uncertain too, even at long wavelengths. In a magnet one shift for all transitions is crude, and those within an ion's own shell, which colour many such crystals, are missing. Local fields would lower the index and the absorption most for light polarised perpendicular to its layers. In our tests on four layered semiconductors, that index less the one within the layers was 0.2 to 0.6 too high, so a large birefringence may be half the real one, and a small one many times too small or of the wrong sign. With Pu, spin–orbit coupling could lower the edge by anything from almost nothing to about 1.2 eV, and no value from this spectrum is corrected for that. If p, d or f levels of Pu form a band edge, spin–orbit coupling mixes them, which can brighten a weak or forbidden transition, though not one that parity forbids, and can shrink the spread between polarisations. r²SCAN+rVV10 misplaces the f levels of Pu, so the transitions from or to them are unreliable.", "The remaining notes are on the crystal's structure and ground state.", "The ground state's moments on plutonium are the spins alone, without the orbital moments that spin–orbit coupling brings. The real moments on plutonium, and their order, may be quite different, or they may vanish.", "The magnetic order is undecided, since the lowest states are too close to rank with confidence.", "The gap depends on the order: in r²SCAN+rVV10 and on the same k-points, another state, with opposed spins and no net moment, has a gap that is 0.09 eV wider."]}, "run_times": {"this_property": ["HSE06 single point with band energies, 2 runs (14 atoms, 40 k-points, bands at 6 k-points, spin-polarised): 5.3 to 6.8 min each on 16 vCPUs (AMD EPYC).", "PBEsol+U single point, 3 runs (14 atoms, 18 k-points, spin-polarised): 6 to 92 s each on 4 vCPUs (AMD EPYC), summing to 1.9 min.", "PBEsol+U search for the lowest filling of the orbitals (14 atoms, 18 k-points, spin-polarised, light settings): 2.9 min on 4 vCPUs (AMD EPYC).", "r²SCAN+rVV10 single point with independent-particle optics, 2 runs (14 atoms, 192 k-points, spin-polarised): 5.3 min (1 k-point for the optics, 43 empty bands) and 8.5 min (68 empty bands, k·p interpolation between the k-points) on 16 vCPUs (AMD EPYC).", "Together these used 7.2 vCPU-hours."]}}